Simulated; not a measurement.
{"material": "amorphous In₀.₉Er₀.₁O₁.₅ on monolayer WS₂", "family": "amorphous insulators on monolayer channels", "design": {"channel": "WS2", "host": "In", "guest": "Er", "share": 0.1, "nitrogen": 0}, "what": "one cell of amorphous In₀.₉Er₀.₁O₁.₅", "formula": "Er5In41O69", "method": "Quenched from the melt with the learned potential PET-MAD, which also gave the vibrations, and relaxed with its cell in r²SCAN (our DFT code). The gap with vibrations is from one snapshot, so its difference from the gap at rest is noisy. A gap is at Γ. It passes over one filled level for every 20 anions, and up to as many empty ones that are spread over fewer than ten atoms. The optical permittivity is from r²SCAN in VASP.", "check_against_measurements": {"summary": "This method failed its check, against 20 barriers for holes by photoemission on MoS₂ and WS₂ of one or more layers. A change of insulator was 1.31 eV off (root mean square), where 0.5 was allowed and predicting no change gives 1.28. The values were 1.0 eV off, and the worst, one each of TiO₂ and ZnO, 2.5 eV. Three changes of channel on silica were 0.95 eV off, against 0.57. Six conduction edges by internal photoemission were from 0.4 eV too low to 1.4 eV too high. These figures are from before hydrogen was tethered to the anions in the melt. The channel's gap, which the barrier for electrons subtracts, is unchecked, as are the density, the permittivity and the bonds.", "properties": {}}, "known_limit": "Where our DFT code holds a lanthanide's 4f shell in the core, it uses pslibrary's PAW files with an added f projector. That projector was set by agreement with VASP, so a repeat in VASP isn't wholly independent.", "caveats": ["The learned potential treated Er as Y. DFT has Er with its 4f shell in the core, so the edges leave out any 4f levels.", "By our own rule, a cell is partly crystallised if its cations' strongest Bragg peak is over half a perfect crystal's. Glassy ones have 0.15 to 0.4 of it, and some lie between.", "The hybrid's gaps of these glasses can miss those of real films by about 2 eV either way. Silica's is 9.9 eV against a measured 8.9 (Afanas'ev and Stesmans, 2000)."], "quench_ps": 14.1, "partly_crystallised": false, "density_g_cm3": 6.978, "optical_permittivity_zz": 4.36, "gap_ev": {"r2scan": 1.444, "hse06": 2.395, "dielectric_dependent_pbe0": 2.934, "dielectric_dependent_pbe0_with_vibrations": 2.766}, "cations": {"Er": {"anions_around": 7.0, "median_bond_angstrom": 2.319}, "In": {"anions_around": 5.561, "median_bond_angstrom": 2.164}}, "largest_force_left_ev_angstrom": 0.042, "structure_from_learned_potential": {"lattice_angstrom": [[11.656, 0.0, 0.0], [0.0, 11.656, 0.0], [0.0, 0.0, 11.656]], "sites_fractional": [["O", 0.0675, 0.8834, 0.1126], ["Er", 0.6188, 0.9469, 0.7934], ["O", 0.4538, 0.1045, 0.943], ["O", 0.8481, 0.1982, 0.1385], ["In", 0.8773, 0.6981, 0.7484], ["O", 0.5398, 0.5655, 0.2088], ["In", 0.2356, 0.9472, 0.1087], ["In", 0.4305, 0.7605, 0.6122], ["In", 0.1559, 0.9501, 0.6915], ["O", 0.4618, 0.473, 0.4464], ["O", 0.0862, 0.3168, 0.6284], ["In", 0.5606, 0.3182, 0.4221], ["O", 0.9269, 0.0207, 0.9797], ["In", 0.9951, 0.7943, 0.5163], ["O", 0.3002, 0.2788, 0.2455], ["In", 0.1691, 0.4034, 0.25], ["In", 0.6134, 0.6811, 0.8466], ["In", 0.4992, 0.0544, 0.5308], ["O", 0.0723, 0.9575, 0.5345], ["In", 0.3966, 0.8524, 0.3182], ["O", 0.5706, 0.2872, 0.8134], ["O", 0.3721, 0.3518, 0.6945], ["O", 0.4826, 0.7857, 0.7825], ["O", 0.4191, 0.2166, 0.4741], ["O", 0.2353, 0.5906, 0.2719], ["In", 0.4855, 0.4837, 0.635], ["O", 0.1627, 0.4981, 0.8097], ["O", 0.7121, 0.0752, 0.9134], ["In", 0.1218, 0.5593, 0.9793], ["O", 0.7258, 0.8026, 0.7408], ["O", 0.2107, 0.4191, 0.4438], ["In", 0.5735, 0.6076, 0.3891], ["O", 0.1778, 0.1778, 0.4497], ["O", 0.5971, 0.1159, 0.1243], ["O", 0.6379, 0.3802, 0.5879], ["O", 0.5254, 0.0951, 0.7002], ["O", 0.9521, 0.4825, 0.9393], ["In", 0.0244, 0.8608, 0.9392], ["In", 0.3128, 0.1311, 0.3464], ["O", 0.124, 0.6386, 0.5281], ["O", 0.1782, 0.1143, 0.0612], ["In", 0.2644, 0.2859, 0.5676], ["In", 0.6685, 0.2212, 0.6749], ["O", 0.8744, 0.9967, 0.2382], ["Er", 0.8548, 0.3084, 0.3017], ["Er", 0.3497, 0.2144, 0.0787], ["In", 0.6016, 0.2113, 0.9752], ["O", 0.6541, 0.7665, 0.3774], ["O", 0.0258, 0.6145, 0.1253], ["O", 0.7488, 0.5695, 0.7667], ["O", 0.2725, 0.8115, 0.6978], ["In", 0.6325, 0.4295, 0.1343], ["O", 0.7264, 0.3464, 0.999], ["O", 0.375, 0.982, 0.4329], ["In", 0.0516, 0.4662, 0.5218], ["In", 0.9131, 0.3405, 0.0464], ["O", 0.0186, 0.0942, 0.7298], ["O", 0.8257, 0.4634, 0.1673], ["O", 0.2513, 0.1212, 0.703], ["O", 0.6601, 0.3227, 0.2797], ["In", 0.3681, 0.5992, 0.1435], ["In", 0.6984, 0.7901, 0.5538], ["O", 0.9359, 0.5006, 0.6544], ["In", 0.1013, 0.738, 0.2283], ["In", 0.1481, 0.144, 0.8708], ["O", 0.3755, 0.6221, 0.9662], ["O", 0.0318, 0.3007, 0.1896], ["O", 0.1559, 0.7208, 0.9028], ["O", 0.3392, 0.5972, 0.632], ["In", 0.8709, 0.5849, 0.3049], ["O", 0.5265, 0.5189, 0.8096], ["In", 0.4008, 0.187, 0.7868], ["O", 0.3717, 0.0394, 0.1952], ["In", 0.7629, 0.5216, 0.5853], ["In", 0.2907, 0.58, 0.4498], ["O", 0.7653, 0.0655, 0.6831], ["In", 0.995, 0.3838, 0.7786], ["O", 0.6453, 0.1556, 0.4894], ["O", 0.0016, 0.2502, 0.9076], ["O", 0.848, 0.6873, 0.5642], ["In", 0.5075, 0.9654, 0.0721], ["O", 0.8134, 0.2993, 0.7674], ["In", 0.3302, 0.7782, 0.8812], ["Er", 0.3637, 0.4439, 0.8924], ["O", 0.9768, 0.4519, 0.3634], ["In", 0.8578, 0.6116, 0.0396], ["O", 0.7391, 0.5167, 0.4067], ["In", 0.7957, 0.8502, 0.2952], ["O", 0.2269, 0.8527, 0.2679], ["O", 0.4832, 0.3575, 0.0373], ["O", 0.6605, 0.902, 0.1743], ["O", 0.4501, 0.7702, 0.1727], ["In", 0.8711, 0.1232, 0.8316], ["O", 0.5927, 0.6329, 0.5801], ["O", 0.4109, 0.7157, 0.4338], ["In", 0.6869, 0.4249, 0.8458], ["O", 0.9633, 0.7407, 0.3446], ["O", 0.2821, 0.2675, 0.9049], ["O", 0.1552, 0.9611, 0.8703], ["O", 0.7915, 0.7005, 0.1864], ["In", 0.7597, 0.0371, 0.0964], ["O", 0.3584, 0.8996, 0.9985], ["O", 0.9041, 0.1959, 0.4528], ["Er", 0.0062, 0.0912, 0.1414], ["O", 0.8271, 0.8991, 0.4741], ["O", 0.5568, 0.8944, 0.5897], ["In", 0.7986, 0.0654, 0.5038], ["O", 0.8978, 0.7391, 0.9206], ["O", 0.0303, 0.7808, 0.7011], ["O", 0.2445, 0.462, 0.0748], ["In", 0.6208, 0.7314, 0.1191], ["O", 0.6758, 0.5944, 0.0004], ["In", 0.0435, 0.1442, 0.557], ["In", 0.17, 0.6542, 0.7093], ["O", 0.6051, 0.8367, 0.9627]]}, "structure_after_r2scan": {"lattice_angstrom": [[11.666, -0.065, 0.085], [-0.065, 11.592, 0.022], [0.085, 0.022, 11.699]], "sites_fractional": [["O", 0.0672, 0.8844, 0.1145], ["Er", 0.6169, 0.9475, 0.793], ["O", 0.4483, 0.1073, 0.9479], ["O", 0.8463, 0.1963, 0.1367], ["In", 0.8747, 0.7066, 0.7512], ["O", 0.5408, 0.5636, 0.2101], ["In", 0.2344, 0.9518, 0.1112], ["In", 0.4312, 0.7606, 0.6132], ["In", 0.1536, 0.9491, 0.6915], ["O", 0.4649, 0.4728, 0.4483], ["O", 0.0844, 0.3132, 0.6275], ["In", 0.5666, 0.3203, 0.4265], ["O", 0.9255, 0.0208, 0.9796], ["In", 0.9971, 0.7921, 0.515], ["O", 0.2953, 0.2815, 0.2433], ["In", 0.1641, 0.4034, 0.2503], ["In", 0.6108, 0.6827, 0.8477], ["In", 0.4976, 0.0567, 0.5333], ["O", 0.075, 0.9552, 0.5328], ["In", 0.3964, 0.8494, 0.3185], ["O", 0.5698, 0.2883, 0.8168], ["O", 0.3723, 0.3519, 0.6971], ["O", 0.4818, 0.7883, 0.7829], ["O", 0.421, 0.2187, 0.4753], ["O", 0.236, 0.589, 0.2716], ["In", 0.4849, 0.4846, 0.6368], ["O", 0.1556, 0.4974, 0.806], ["O", 0.7096, 0.0741, 0.9098], ["In", 0.1224, 0.5557, 0.9777], ["O", 0.7237, 0.8074, 0.7418], ["O", 0.2121, 0.417, 0.4455], ["In", 0.5757, 0.6084, 0.39], ["O", 0.183, 0.1735, 0.4534], ["O", 0.6001, 0.1128, 0.1239], ["O", 0.6387, 0.3817, 0.5919], ["O", 0.5243, 0.0942, 0.7034], ["O", 0.9501, 0.4827, 0.9385], ["In", 0.0268, 0.8605, 0.9427], ["In", 0.3167, 0.1356, 0.345], ["O", 0.1239, 0.6377, 0.5269], ["O", 0.1742, 0.1162, 0.0587], ["In", 0.2648, 0.2841, 0.5715], ["In", 0.6686, 0.2217, 0.6788], ["O", 0.8759, 0.9956, 0.2351], ["Er", 0.8589, 0.3039, 0.297], ["Er", 0.341, 0.2183, 0.0773], ["In", 0.5992, 0.2098, 0.9768], ["O", 0.6554, 0.7681, 0.3796], ["O", 0.0271, 0.6139, 0.1243], ["O", 0.7501, 0.5725, 0.7678], ["O", 0.2728, 0.8127, 0.6972], ["In", 0.6332, 0.4264, 0.1378], ["O", 0.7244, 0.3459, 0.9999], ["O", 0.3835, 0.9855, 0.4248], ["In", 0.0513, 0.462, 0.5181], ["In", 0.9113, 0.3382, 0.0433], ["O", 0.0175, 0.09, 0.7277], ["O", 0.8269, 0.4608, 0.1668], ["O", 0.2527, 0.1223, 0.704], ["O", 0.6659, 0.3217, 0.2827], ["In", 0.3693, 0.5964, 0.1429], ["In", 0.6992, 0.7935, 0.5545], ["O", 0.9336, 0.4956, 0.6477], ["In", 0.1031, 0.7371, 0.2272], ["In", 0.1472, 0.1451, 0.8697], ["O", 0.3757, 0.6214, 0.966], ["O", 0.029, 0.2962, 0.1869], ["O", 0.1558, 0.7195, 0.9038], ["O", 0.3384, 0.597, 0.6322], ["In", 0.8733, 0.5815, 0.3021], ["O", 0.5267, 0.5196, 0.8111], ["In", 0.4007, 0.1881, 0.7898], ["O", 0.369, 0.0495, 0.1894], ["In", 0.7636, 0.5241, 0.5869], ["In", 0.2917, 0.5782, 0.4499], ["O", 0.7651, 0.0656, 0.682], ["In", 0.9938, 0.3851, 0.7758], ["O", 0.6462, 0.1585, 0.4926], ["O", 0.0007, 0.25, 0.904], ["O", 0.8485, 0.6917, 0.5691], ["In", 0.5048, 0.9656, 0.0722], ["O", 0.813, 0.2997, 0.7695], ["In", 0.3288, 0.7789, 0.8812], ["Er", 0.3697, 0.4432, 0.8978], ["O", 0.9823, 0.4479, 0.3568], ["In", 0.8583, 0.6104, 0.0399], ["O", 0.7413, 0.5196, 0.4092], ["In", 0.7973, 0.8489, 0.2943], ["O", 0.228, 0.853, 0.2682], ["O", 0.48, 0.3591, 0.0381], ["O", 0.6612, 0.8995, 0.1747], ["O", 0.4509, 0.7676, 0.1734], ["In", 0.8705, 0.1218, 0.8296], ["O", 0.5929, 0.6351, 0.5823], ["O", 0.4118, 0.7151, 0.435], ["In", 0.687, 0.4271, 0.8482], ["O", 0.9643, 0.7382, 0.3443], ["O", 0.281, 0.2709, 0.9056], ["O", 0.156, 0.9617, 0.8698], ["O", 0.7918, 0.6985, 0.1863], ["In", 0.76, 0.0334, 0.0927], ["O", 0.3559, 0.8951, 0.0035], ["O", 0.9065, 0.1956, 0.448], ["Er", 0.003, 0.0916, 0.1375], ["O", 0.8289, 0.9011, 0.4714], ["O", 0.5572, 0.897, 0.5906], ["In", 0.7969, 0.0669, 0.503], ["O", 0.8968, 0.742, 0.9231], ["O", 0.0318, 0.7814, 0.7014], ["O", 0.2436, 0.4593, 0.0721], ["In", 0.6218, 0.7309, 0.1181], ["O", 0.6761, 0.5951, 0.9997], ["In", 0.0428, 0.1415, 0.5544], ["In", 0.169, 0.6536, 0.7074], ["O", 0.603, 0.8394, 0.9618]]}, "run_times": ["r²SCAN and HSE06 on the channel in our DFT code, 2 runs (3 to 12 atoms): 22 to 28 s each on 16 vCPUs (AMD EPYC, Intel Xeon).", "melt, quench and vibrations of the glass with PET-MAD, 6 runs (115 atoms): 1,859 to 2,438 s each on 4 vCPUs (AMD EPYC).", "r²SCAN relaxation of the glass in our DFT code, 6 runs (115 atoms): 182 to 419 s each on 16 vCPUs (AMD EPYC).", "levels of the glass in our DFT code, once with HSE06 and twice with dielectric-dependent PBE0, 6 runs (115 atoms): 327 to 996 s each on 16 vCPUs (AMD EPYC, Intel Xeon).", "melt and quench of the film with PET-MAD, 16 runs (137 atoms): 881 to 2,602 s each on 4 vCPUs (AMD EPYC, Intel Xeon).", "relaxation of the sheet on the film with PET-MAD and D3, 16 runs (173 atoms): 223 to 581 s each on 4 vCPUs (AMD EPYC, Intel Xeon).", "r²SCAN+rVV10 relaxation of the stack in our DFT code, 16 runs (173 atoms): 62 to 186 s each on 16 vCPUs (AMD EPYC, Intel Xeon)."]}